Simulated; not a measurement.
{"formula": "Sc3MgHf2", "space_group": "P4/mmm", "property": "plasma frequency and Fermi velocity", "method": {"name": "r²SCAN", "program": "The DFT code and BoltzTraP2 26.3.1", "known_error": "In our tests on 28 metals, its plasma frequencies missed the measured ones by 13% in the median and were mostly too high, most of all in the magnets Fe and FeSn, at 1.7 and 2.6 times the measured."}, "notes": ["BoltzTraP2 interpolated the bands from 360 irreducible k-points. The sums over the Fermi surface are at 300 K, without spin–orbit coupling. The plasma frequency is Drude's, unscreened. All electrons are taken to have one mean free path λ, which isn't calculated. Correlations that make electrons heavier are left out."], "values": {"plasma_frequency_eV": 2.93, "rms_fermi_velocity_1e5_m_per_s": 2.73, "resistivity_times_mean_free_path_1e-16_ohm_m2": 17.4, "lowest_plasma_frequency_eV": 1.72, "highest_plasma_frequency_eV": 3.37, "resistivity_times_mean_free_path_along_best_axis_1e-16_ohm_m2": 13.3, "resistivity_times_mean_free_path_along_worst_axis_1e-16_ohm_m2": 46.5}, "structure": {"cell": {"a": 3.218, "c": 13.568}, "sites": [["Sc", "1a", 0, 0, 0], ["Sc", "2g", 0, 0, 0.3288], ["Mg", "1d", 0.5, 0.5, 0.5], ["Hf", "2h", 0.5, 0.5, 0.1711]], "relaxed_in": "r²SCAN", "starting_structure": "a calculated one from the Alexandria database"}, "ground_state": {"method": "r²SCAN", "program": "dft", "energy_above_hull_meV_per_atom": 38, "magnetic_order": "none"}, "notes_on_the_results": {"notes": ["The plasma frequency is 3.37 eV in the ab plane and 1.72 along c, with a root mean square of 2.93. On their own k-mesh, these sums have 1.03 states per eV and atom at the Fermi level.", "The resistivity times λ is 13.3 × 10⁻¹⁶ Ω m² in the ab plane and 46.5 along c, with a harmonic mean of 17.4."]}, "run_times": {"this_property": ["r²SCAN single point with band energies, 2 runs (6 atoms, 288 k-points): 14 s (bands at 70 k-points) and 19 s (bands at 156 k-points) on 4 vCPUs (AMD EPYC).", "r²SCAN single point with band energies, 3 runs (6 atoms, 288 k-points): from 10 s (bands at 360 k-points) to 12 s (bands at 320 k-points) on 16 vCPUs (AMD EPYC), summing to 34 s.", "BoltzTraP2, band interpolation and Boltzmann transport, 3 runs (6 atoms, 7 bands): from 3 s (156 irreducible k-points) to 4 s (360 irreducible k-points) on 4 vCPUs (AMD EPYC), summing to 11 s.", "Together these used 12 vCPU-minutes."]}}